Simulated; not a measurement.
{"formula": "LaMgAl", "space_group": "P6_3mc", "property": "optical response and colour of a metal", "method": {"name": "r²SCAN", "program": "dft", "known_error": "In our tests on 21 metals, its reflectance near 633 nm missed the measured one by 4 percentage points in the median, but by 19 to 28 in copper, TiN and AuAl₂, and in an earlier test by 38 in VN."}, "notes": ["The spectrum is that of independent particles, without local fields or spin–orbit coupling. The free electrons' damping isn't calculated, but taken as 0.1 eV. The transitions between bands are smeared by 0.1 eV, and their lifetimes, which would smooth peaks and dips, are left out.", "A reflectance is a flat surface's at normal incidence, and the colour is that of its mirror reflection in daylight. They and ε are means over polarisations. The film is free-standing and has that mean ε, and the sunlight is AM1.5G. The sphere is far smaller than the wavelength, and a value for a range is a mean over photon energy. The dip is the lowest clear local minimum from 390 to 750 nm, and its place is only rough.", "r²SCAN misplaces the f levels of La, so the transitions from or to them are unreliable.", "The lowest plasmon is taken as the first energy at which ε₁ rises through zero with an ε₂ under 2, or under 5 if that zero is sharp. The strongest peak of energy loss can lie far higher. Over 8 eV ε₁ often grazes zero, so the plasmon can be many eV wide, and another zero could have counted. Its energy hasn't been tested against measurement."], "values": {"unscreened_plasma_energy_of_free_electrons_eV": 1.55, "least_unscreened_plasma_energy_over_polarisations_eV": 1.02, "polarisation_of_plasmon_and_onset": "across c", "lowest_plasmon_eV": 11.42, "interband_onset_eV": null, "reflectance_percent": {"450 nm": 58, "550 nm": 60, "633 nm": 51, "650 nm": 51}, "permittivity_at_633_nm": {"ε1": 4.0, "ε2": 21}, "dip_in_reflectance": {"wavelength_nm": 650, "reflectance_percent": 51}, "interband_ε2": {"0.5 eV": 42, "0.75 eV": 51, "1 eV": 42, "1.25 eV": 25, "1.5 eV": 22, "2 eV": 21, "3 eV": 7.5, "5 eV": 7.0}, "colour_CIELAB": {"L*": 81, "a*": -7, "b*": 0, "C*": 7}, "sunlight_absorbed_by_an_opaque_piece_percent": 44, "daylight_through_a_10_nm_film_percent": 20, "width_of_hyperbolic_range_eV": 0.0, "absorption_of_a_small_sphere_in_water_um2_per_um3": {"400 to 700 nm": 20, "700 to 1350 nm": 5.6}, "mean_interband_ε2_from_800_to_2500_nm": 37}, "structure": {"cell": {"a": 4.923, "c": 7.774}, "sites": [["La", "2a", 0, 0, 0], ["Mg", "2b", "1/3", "2/3", 0.2229], ["Al", "2b", "1/3", "2/3", 0.786]], "relaxed_in": "r²SCAN", "starting_structure": "a calculated one from the Alexandria database"}, "ground_state": {"method": "r²SCAN", "program": "dft", "energy_above_hull_meV_per_atom": 48, "magnetic_order": "none"}, "notes_on_the_results": {"notes": ["The free electrons' plasma energy is 1.55 eV (1.7 across c and 1.0 along c). The plasmon is given for light polarised across c, where the crystal conducts best. That polarisation's ε₁ first rises through zero at 0.19 eV, but with an ε₂ of 54 that is too damped to count as a plasmon. The lowest zero that is sharp, or has little loss, is the plasmon at 11.42 eV.", "Up to 8 eV, the mean ε₂ of the transitions between bands has local peaks of 58 at 0.8 eV and 11 at 4.0 eV. For light polarised across c, the ε₂ of the transitions between bands is already over 1 at 0.3 eV, the lowest energy that is looked at, so no onset is given. A clear window, in which it stays under 1 just above the plasmon, is looked for only where the plasmon lies under 5 eV.", "At 633 nm, depending on the polarisation, it reflects 49% across c and 56% along c, a contrast of 8 points by the unrounded values.", "Between 0.5 and 5 eV, a small sphere of it in water absorbs with its most prominent peak at 3.10 eV, where its cross-section for each volume is 44 μm² per μm³ and ε is −2.8 + 6.2i for the polarisation that absorbs most. By 5 eV that cross-section has risen further, to 73. The sphere's plasmon needs ε₁ near −3.5 and a small ε₂.", "From 1.18 eV to 1.70 eV, ε₁ is negative for one polarisation and positive for another, and that is the widest of several such stretches. But to count as hyperbolic it has to be larger in size than ε₂ in both, and no such range is 0.05 eV wide. Within that stretch it comes nearest at 1.56 eV, where ε is 5.8 + 19i across c and −4.1 + 25i along c.", "The remaining notes are on the crystal's structure and ground state.", "Another structure of this formula, one built by analogy with a form of YMgAl, in space group P-62m, lies 39 meV per atom below the crystal."]}, "run_times": {"this_property": ["r²SCAN single point with independent-particle optics (6 atoms, 486 k-points, 95 bands, k·p interpolation between the k-points): 55 s on 4 vCPUs (Intel Xeon)."]}}